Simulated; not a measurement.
{"formula": "Ti17Al12", "space_group": "I-43m", "property": "orbital make-up of the electronic states", "method": {"name": "r²SCAN, with Löwdin's projections of the states", "program": "our DFT code", "known_error": "In our tests on 61 crystals, our DFT code and VASP agreed within 0.05 eV on a centre and 1 point on a share nine times in ten, but another choice of orbitals often changes a share by 10 to 60% of itself, and typically moves a centre by 0.1 eV, or by 0.3 for an early metal's d and 0.7 for a metal's p."}, "notes": ["Our DFT code projects the states on free atoms' orbitals, made orthogonal by Löwdin's method, and our own script averages over energy, so counts and shares are approximate.", "A shell's centre is the mean energy of the middle 80% of its filled states, over all its element's atoms, and its marks are the means around their 10% and 90% points. Its count includes its share of the bonds, so a formally empty shell has one too.", "Energies are from the Fermi level, and states are counted down to −17 eV. A shell may have gaps between its marks, so its centre is a mean and needn't be a level. Weight in a distant band can pull a mark far out, and the centre too.", "Densities of states are of both spins, and are converged to about 5%, except beside narrow peaks and in dips. Those at the Fermi level are averaged over about 0.1 eV, so beside a steep edge they take in its tail.", "The rest of the states lies in shells that aren't named, such as most elements' outer s, or in no orbital, as between the atoms. Most metals' empty p shells aren't projected on, so their neighbours' counts and shares take in part of that weight.", "The remaining notes are on the crystal's structure and ground state.", "r²SCAN can give a metal moments that are too large, or that the real one lacks, and can choose the wrong order."], "values": {"filled_shells": {"Ti 3d": {"electrons_per_atom": 2.9, "centre_eV": -1.31, "lower_mark_eV": -3.4, "upper_mark_eV": -0.4}, "Al 3p": {"electrons_per_atom": 2.5, "centre_eV": -2.98, "lower_mark_eV": -6.3, "upper_mark_eV": -0.9}}, "states_at_the_fermi_level_per_eV_per_atom": 0.48, "mean_states_per_eV_per_atom_in_ranges_from_the_fermi_level": {"−1.5 to 0 eV": 0.97, "−0.3 to 0 eV": 0.56, "0 to 0.3 eV": 0.53, "0 to 1.5 eV": 0.95}, "shares_at_the_fermi_level_percent": {"Ti 3d": 76, "Al 3p": 14, "the rest": 10}, "states_at_the_fermi_level_per_eV_per_atom_of_its_element": {"Ti 3d": 0.63, "Al 3p": 0.16}}, "structure": {"cell": {"a": 9.875}, "sites": [["Ti", "2a", 0, 0, 0], ["Ti", "8c", 0.1772, 0.1772, 0.1772], ["Ti", "24g", 0.1375, 0.1375, 0.4534], ["Al", "24g", 0.0919, 0.0919, 0.7175]], "relaxed_in": "r²SCAN", "starting_structure": "a calculated one from the Open Quantum Materials Database"}, "ground_state": {"method": "r²SCAN", "program": "our DFT code", "energy_above_hull_meV_per_atom": 23, "magnetic_order": "antiferromagnetic"}, "notes_on_the_results": {"notes": ["Within 1.5 eV of the Fermi level the density of states, per eV and atom and averaged over about 0.1 eV, is highest (1.42) at −0.80 eV. It stays above half of that from −1.58 to −0.43 eV, which reaches beyond those 1.5 eV. Within 1.5 eV of the Fermi level it is lowest (0.45) at +0.30 eV."]}, "run_times": {"this_property": ["Our DFT code, r²SCAN single point with density of states (58 atoms, 4×4×4 k-mesh, 7×7×7 k-mesh for the density of states, spin-polarised): 5.2 min on 16 vCPUs (AMD EPYC)."]}}